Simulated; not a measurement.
{"formula": "Cu2ZnSiS4", "space_group": "Pc", "property": "core-level shift in X-ray photoemission", "of": {"line": "Si 2p", "reference": "silicon, in space group 227"}, "method": {"name": "r²SCAN without spin–orbit coupling, with a core electron taken out of one atom in a supercell of 32 atoms, and the valence electrons relaxed (ΔSCF). Our own script subtracts the reference crystal's result", "program": "VASP 6.6.1, with our DFT code and pydefect 0.10.1 for a charged supercell's images", "known_error": "In our tests on 31 lines of mostly covalent crystals with a gap and no oxygen or halogen, it missed the measured shifts by 0.3 eV on average, usually too high, and by about 0.9 in diamond, AlN and ZnS, while in ionic oxides most shifts were about 1 eV too high."}, "notes": ["The hole leaves the supercell charged. The screening part includes a correction of +0.37 eV for its periodic images, with the electrons' permittivity of 6.6 to 6.9 that our DFT code gives in r²SCAN.", "Counted from the valence band's top, as the known error's measurements of such crystals are too, a shift tells as much of that top as of the atom's charge. Counted from the Fermi level, as most spectra are, the line would lie higher by up to that top's real distance from the conduction band. The top is r²SCAN's, whose error differs between kinds of state, so a small shift between two crystals with unlike tops may be the functional's.", "The reference is counted from its valence band's top, so the shift is higher than it would be from its Fermi level, by up to its gap. The reference's hole is corrected for its periodic images, and that is subtracted with it.", "A positive shift is a higher binding energy than the reference's. The initial-state part is from the level's depth in the ground state, and the screening part is positive where the hole is screened less well than in the reference. Satellites, vibrations and surfaces are left out.", "The level's depth is from the crystal's own cell, and the screening part from two runs of the supercell with the same settings, with the hole and without. There the hole's atom is a species of its own, and the others may have softer PAW files.", "The reference was calculated at its measured structure.", "The remaining notes are on the crystal's structure and ground state.", "r²SCAN puts Cu's and Ag's filled d levels too high, so such a compound's gap is typically 0.6 to 1.1 eV too narrow, and can close."], "values": {"binding_energy_from_the_valence_band_top_eV": 101.08, "binding_energy_shift_eV": 2.29, "initial_state_part_eV": 1.91, "screening_part_eV": 0.39, "counted_from": "the valence band's top", "reference_counted_from": "the valence band's top"}, "structure": {"cell": {"a": 6.112, "b": 6.368, "c": 9.575, "beta": 129.64}, "sites": [["Cu", "2a", 0, 0.1542, 0], ["Cu", "2a", 0.2458, 0.329, 0.7508], ["Zn", "2a", 0.747, 0.3254, 0.2467], ["Si", "2a", 0.5033, 0.1732, 0.499], ["S", "2a", 0.1566, 0.175, 0.5034], ["S", "2a", 0.3762, 0.3297, 0.2586], ["S", "2a", 0.6209, 0.1424, 0.9947], ["S", "2a", 0.8625, 0.3263, 0.7397]], "relaxed_in": "r²SCAN", "starting_structure": "a calculated one from the Materials Project"}, "ground_state": {"method": "r²SCAN", "program": "our DFT code", "energy_above_hull_meV_per_atom": 0, "magnetic_order": "none"}, "run_times": {"this_property": ["Our DFT code, r²SCAN DFPT permittivity and Born charges with their ground state (16 atoms, 72 k-points, further k-points of its own for the field's response): 43 s on 16 vCPUs (AMD EPYC).", "pydefect, image-charge correction, 2 runs: 1 to 2 s each on 4 vCPUs (AMD EPYC).", "Our DFT code, r²SCAN DFPT permittivity and Born charges with their ground state (2 atoms, 9×9×9 k-mesh, further k-points of its own for the field's response): 3 s on 4 vCPUs (AMD EPYC).", "Its runs, timed or not, include those on its reference."]}}